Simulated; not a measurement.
{"formula": "CuPt2S4", "space_group": "P2/m", "property": "elastic stiffness", "method": {"name": "r²SCAN, from the stresses under strains of about 1% with the atoms relaxed, at 0 K", "program": "dft", "known_error": "In our tests of r²SCAN on semiconductors and insulators without moments, the bulk modulus was typically 6% from the measured one (167 crystals), and the shear modulus 4%, mostly too high (57)."}, "notes": ["The constants are the independent ones, in Voigt's notation, with x along a and y in the plane of a and b.", "The first three moduli are a polycrystal's, as Hill's means of Reuss's and Voigt's bounds, and they give the sound speeds and the Debye temperature. The hydrostatic bulk modulus is a single crystal's, in the limit of zero pressure. The minimum conductivity is Cahill's estimate of what vibrations alone would carry in the same solid fully disordered, at high temperature, and isn't the crystal's.", "An elastically stable crystal can still have unstable vibrations.", "The values leave out spin–orbit coupling.", "The remaining notes are on the crystal's structure and ground state.", "r²SCAN puts Cu's and Ag's filled d levels too high, so such a compound's gap is typically 0.6 to 1.1 eV too narrow, and can close."], "values": {"bulk_modulus_GPa": 101, "shear_modulus_GPa": 44.2, "young_modulus_GPa": 116, "poisson_ratio": 0.31, "elastically_stable": true, "elastic_constants_GPa": {"C11": 179, "C12": 70.7, "C13": 69.1, "C22": 186, "C23": 66.3, "C33": 144, "C44": 38.3, "C55": 36.2, "C66": 50.9, "C15": -2.9, "C25": 3.3, "C35": 13.2, "C46": -0.8}, "density_g_per_cm3": 7.71, "hydrostatic_bulk_modulus_GPa": 100, "bulk_modulus_bounds_GPa": [100, 102], "shear_modulus_bounds_GPa": [43.0, 45.3], "universal_anisotropy_index": 0.29, "bulk_over_shear_modulus": 2.29, "young_moduli_along_x_y_z_GPa": [134, 146, 103], "linear_compressibilities_along_x_y_z_per_TPa": [2.72, 2.75, 4.52], "longitudinal_sound_speed_km_per_s": 4.56, "transverse_sound_speed_km_per_s": 2.39, "mean_sound_speed_km_per_s": 2.68, "debye_temperature_K": 305, "minimum_lattice_thermal_conductivity_W_per_m_K": 0.76}, "structure": {"cell": {"a": 6.23, "b": 6.931, "c": 6.417, "beta": 115.22}, "sites": [["Cu", "2m", 0.1612, 0, 0.3577], ["Pt", "1b", 0, 0.5, 0], ["Pt", "1h", 0.5, 0.5, 0.5], ["Pt", "2j", 0.5, 0.2484, 0], ["S", "2m", 0.2468, 0, 0.755], ["S", "2n", 0.2366, 0.5, 0.783], ["S", "4o", 0.2834, 0.2676, 0.2308]], "relaxed_in": "r²SCAN", "starting_structure": "a calculated one from the Materials Project"}, "ground_state": {"method": "r²SCAN", "program": "dft", "energy_above_hull_meV_per_atom": 0, "magnetic_order": "none"}, "run_times": {"this_property": ["r²SCAN relaxation in a fixed cell for the elastic constants, 8 runs (14 atoms, 9×9×9 k-mesh): from 2.2 min to 4.0 min (both of those: 5 steps) on 16 vCPUs (AMD EPYC), summing to 24 min."]}}